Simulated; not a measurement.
{"property": "hyperfine couplings of a paramagnetic defect, as ESR and ENDOR would see them", "host": "α-quartz SiO₂", "formula": "SiO2", "defect": "Al on a site of Si next to S on a site of O", "symbol": "Al_Si–S_O", "charge": 0, "spin_S": "1/2", "method": "Every coupling is calculated by DFT, and not measured, in the plane-wave PAW program VASP 6.6.1 (a patched build), with the tensors as in Szász, Hornos, Marsman and Gali (Phys. Rev. B 88, 075202). Each is under its method's name: the screened hybrid HSE06; DD-PBE0, an unscreened hybrid with a share of 1/ε∞ = 0.417 of exact exchange (with ε∞ from r²SCAN in our DFT code); the meta-GGA r²SCAN; or the GGA PBEsol. With less exact exchange a trapped carrier tends to spread further. The cell has 144 sites, on r²SCAN's lattice from our DFT code, with the Γ point alone, a cutoff of 400 eV and the PAW files Al_GW, O, S_GW and Si_GW. The starting structure and the spin came from an earlier search over sites, shapes and spins, in r²SCAN and HSE06 in our DFT code. HSE06 relaxed it at that spin, aiming at forces under 0.05 eV/Å. Each method was then made self-consistent at that one structure and spin, from HSE06's orbitals. The contact term includes VASP's perturbative term for the core's polarisation at O, which VASP finds with a GGA's potential in every method. It leaves out the frozen core's polarisation at Al, S and Si. The calculation is scalar-relativistic, with no spin–orbit coupling, and so has no g shift and no orbital term. It has no vibrations either. Nuclear spins, moments and abundances are from EasySpin's table, after Stone (IAEA INDC(NDS)-0658 and 0650).", "lab_check": "For nuclei other than transition-metal guests' own, the method passed its check against 73 measured couplings of 45 centres: HSE06's median error in a coupling's size was 7%, with 65 within 30%. DD-PBE0's was 7%, r²SCAN's 10% and PBEsol's 19%. HSE06's median error in 16 measured quadrupole couplings' sizes was 8%, and 58 of 71 centres had the point group of their source's model. Signs weren't checked, and many of the measured values were read from abstracts or from others' tables. Another 8 measured centres have no finished calculation.", "known_error": "In tests in HSE06 on a few centres, the largest coupling of the atom with the most spin changed by up to 7% in a cell twice as large (5 centres, in SiC, AlN, Si₃N₄ and HfO₂), by up to 3% with a higher cutoff and finer grids (9 centres), and by under 1% when relaxed further (10). In the first two of those tests, weaker couplings changed by up to 11% and 6%. All of those were at the Γ point. For five more centres in smaller cells of InGaZnO₄, In₂O₃ and ZnO, three of them at a mean-value point, the higher cutoff and finer grids changed none by over 4%. In narrower gaps the spin reaches further, and the errors are larger: for Se⁺ in Si, in PBEsol, 512 sites on a mesh changed the nearest Si's coupling by about 20%, and a weaker one by over a factor of two. Each PAW file was tested on a few small radicals or free ions, against all-electron X2C in PySCF in the same functional, with the coupling's operator by our own code. Each isotope below has VASP's error in a for the worst test with s-like spin, and for the worst with pure p or d spin, whose a comes from polarisation alone, where there was such a test. Those errors are percentages of the all-electron HSE06 value, and a positive one lies on the side away from zero. With p or d spin, much of r²SCAN's and PBEsol's difference from HSE06 in a is this error in the core's treatment, so b and the atoms' spins compare the functionals more fairly. The field gradients weren't tested in that way. Quadrupole couplings of B, Zn, Ga, Ge and In may be somewhat off. Searching 61 defects again, with three times the random moves, found a lower state at 7 of their 183 stable charges (4%).", "definitions": "Couplings are for H = S·A·I, with the state's whole spin S, and include the sign of the isotope's magnetic moment. The isotropic part a is the contact term. The axial part b is half of the dipolar principal value of largest size, so an axial tensor has a + 2b along its axis and a − b across it. At g = 2, 28.0 MHz splits a line by 1 mT. Vzz is the electric field gradient's principal value of largest size, and η is |Vxx − Vyy|/|Vzz|. In the methods other than HSE06, b and Vzz are from the principal values whose axes lie nearest to HSE06's. An atom's spin is the net spin, in electrons, of all the space that is nearer to it than to any other atom, so a vacancy's is shared among its neighbours. The parts by angular momentum are those within its PAW sphere, which misses much of a diffuse orbital and can take in some of a neighbour's. Places are in Å from the defect's middle. They and the axes are in the Cartesian frame of the primitive cell below. A small v is a vacancy.", "notes": ["The quadrupole coupling of Al may be somewhat too small, through its PAW file."], "structure_in_HSE06": {"in_words": "One S lies 0.57 Å from a 2-fold site of O, with 1 Si at 2.12 Å and 1 Al at 2.33 Å. One Al lies 0.49 Å from a 4-fold site of Si, with 3 O at 1.69 to 1.71 Å and 1 S at 2.33 Å. Those two atoms are 2.33 Å apart.", "atoms_as_element_x_y_z_spin": ["S -0.27 -0.83 -0.76 0.84", "Al 0.27 0.83 0.76 -0.01", "O 1.91 0.81 1.17 0.00", "O -0.32 2.11 -0.17 0.02", "O -0.74 0.07 1.90 0.04", "Si 1.35 -2.05 -1.37 0.01"]}, "spin_on_all_atoms_by_element": {"HSE06": {"Al": -0.01, "O": 0.16, "S": 0.84, "Si": 0.01}, "DD-PBE0": {"Al": -0.01, "O": 0.13, "S": 0.87, "Si": 0.01}, "r²SCAN": {"Al": -0.01, "O": 0.2, "S": 0.81, "Si": 0.0}, "PBEsol": {"Al": -0.01, "O": 0.25, "S": 0.74, "Si": 0.01}}, "isotopes": {"³³S": {"I": "3/2", "γ/2π_MHz/T": 3.272, "Q_barn": -0.0678, "natural_abundance_percent": 0.76, "tests_on_radicals": {"with s-like spin": {"all_electron_a_in_HSE06_MHz": 230, "VASP's_error_percent": {"HSE06": 1, "r²SCAN": -3, "PBEsol": 3}}, "with pure p spin": {"all_electron_a_in_HSE06_MHz": 34.3, "VASP's_error_percent": {"HSE06": -1, "r²SCAN": -18, "PBEsol": 18}}, "VASP's_error_in_b_in_HSE06_percent": 0}}, "²⁷Al": {"I": "5/2", "γ/2π_MHz/T": 11.103, "Q_barn": 0.1466, "natural_abundance_percent": 100.0, "tests_on_radicals": {"with s-like spin": {"all_electron_a_in_HSE06_MHz": 640, "VASP's_error_percent": {"HSE06": -1, "r²SCAN": -5, "PBEsol": 0}}, "with pure p spin": {"all_electron_a_in_HSE06_MHz": -118, "VASP's_error_percent": {"HSE06": 4, "r²SCAN": 11, "PBEsol": -4}}, "VASP's_error_in_b_in_HSE06_percent": 0}}, "¹⁷O": {"I": "5/2", "γ/2π_MHz/T": -5.774, "Q_barn": -0.0256, "natural_abundance_percent": 0.038, "tests_on_radicals": {"with s-like spin": {"all_electron_a_in_HSE06_MHz": -275, "VASP's_error_percent": {"HSE06": 3, "r²SCAN": 15, "PBEsol": 6}}, "with pure p spin": {"all_electron_a_in_HSE06_MHz": -58.8, "VASP's_error_percent": {"HSE06": 5, "r²SCAN": 69, "PBEsol": 19}}, "VASP's_error_in_b_in_HSE06_percent": 2}}, "²⁹Si": {"I": "1/2", "γ/2π_MHz/T": -8.465, "natural_abundance_percent": 4.6832, "tests_on_radicals": {"with s-like spin": {"all_electron_a_in_HSE06_MHz": -416, "VASP's_error_percent": {"HSE06": 1, "r²SCAN": -5, "PBEsol": 2}}, "with pure p spin": {"all_electron_a_in_HSE06_MHz": -145, "VASP's_error_percent": {"HSE06": 3, "r²SCAN": -15, "PBEsol": 8}}, "VASP's_error_in_b_in_HSE06_percent": -1}}}, "about_the_shells": "No symmetry was imposed on the runs. The approximate point group has those of the crystal's operations that keep the nearby atoms within 0.07 Å (0.2 Å in a flexible network, if its bonds match), and the main spins and their couplings within 15%, in HSE06 or on a mesh if one was run. Spins and tensors are averaged over it, since the supercell and its k-point often have less symmetry than the defect. Where they split like nuclei by more than that, the group found is too low. A shell is the nuclei of one element that lie about as far from the defect's middle and whose principal values match within about 5% of the largest, by symmetry or by chance. Its values are their mean, and its place, neighbours and axis are those of one of them. Only the defect's own atoms, those with the most spin and the most strongly coupled are given, and none that lies nearly as close to the defect's image in the next cell. The values are for one frozen structure, whose spin can be gathered on fewer atoms than ESR finds. A real centre that hops or tunnels between like distortions shows their average, and one on another of the host's sites may differ.", "approximate_point_group": "C1", "shells": [{"nucleus": "³³S", "count": 1, "role": "the defect's own and the one with the most spin in HSE06", "place_Å": "-0.27 -0.83 -0.76", "neighbours": "1 Si at 2.12 Å and 1 Al at 2.33 Å", "spin_on_each_atom": {"HSE06": 0.841, "DD-PBE0": 0.872, "r²SCAN": 0.805, "PBEsol": 0.742}, "spin_in_its_sphere_in_HSE06": {"s": 0.017, "p": 0.511, "d": 0.001}, "isotropic_a_MHz": {"HSE06": 20.7, "DD-PBE0": 27.4, "r²SCAN": 50.8, "PBEsol": 18.7}, "axial_b_MHz": {"HSE06": 82.5, "DD-PBE0": 84.8, "r²SCAN": 78.5, "PBEsol": 73.4}, "principal_values_in_HSE06_MHz": [186, -62.4, -61.3], "axis_of_b_in_HSE06": "-0.18 -0.58 0.79", "quadrupole_coupling_eQVzz/h_MHz": {"HSE06": -38.7, "DD-PBE0": -40.2, "r²SCAN": -36.2, "PBEsol": -32.9}, "η_in_HSE06": 0.66}, {"nucleus": "²⁷Al", "count": 1, "role": "the defect's own", "place_Å": "0.27 0.83 0.76", "from_the_nearest_atom_with_the_most_spin_Å": 2.33, "neighbours": "3 O at 1.69 to 1.71 Å and 1 S at 2.33 Å", "spin_on_each_atom": {"HSE06": -0.006, "DD-PBE0": -0.006, "r²SCAN": -0.008, "PBEsol": -0.005}, "spin_in_its_sphere_in_HSE06": {"s": -0.002, "p": -0.003, "d": -0.002}, "isotropic_a_MHz": {"HSE06": -13.6, "DD-PBE0": -13.6, "r²SCAN": -15.2, "PBEsol": -14.2}, "axial_b_MHz": {"HSE06": -0.16, "DD-PBE0": -0.15, "r²SCAN": -0.21, "PBEsol": -0.22}, "principal_values_in_HSE06_MHz": [-13.9, -13.6, -13.3], "quadrupole_coupling_eQVzz/h_MHz": {"HSE06": 20.0, "DD-PBE0": 20.5, "r²SCAN": 19.0, "PBEsol": 19.0}, "η_in_HSE06": 0.27}, {"nucleus": "¹⁷O", "count": 1, "place_Å": "-0.74 0.07 1.90", "from_the_nearest_atom_with_the_most_spin_Å": 2.85, "neighbours": "1 Si at 1.59 Å and 1 Al at 1.71 Å", "spin_on_each_atom": {"HSE06": 0.043, "DD-PBE0": 0.032, "r²SCAN": 0.059, "PBEsol": 0.076}, "spin_in_its_sphere_in_HSE06": {"s": 0.002, "p": 0.036}, "isotropic_a_MHz": {"HSE06": -13.0, "DD-PBE0": -13.4, "r²SCAN": -16.5, "PBEsol": -11.5}, "core's_part_of_a_in_HSE06_MHz": 5.84, "axial_b_MHz": {"HSE06": -7.43, "DD-PBE0": -5.57, "r²SCAN": -10.1, "PBEsol": -12.1}, "principal_values_in_HSE06_MHz": [-27.9, -5.64, -5.59], "axis_of_b_in_HSE06": "-0.02 0.65 0.76", "quadrupole_coupling_eQVzz/h_MHz": {"HSE06": -3.38, "DD-PBE0": -3.55, "r²SCAN": -3.02, "PBEsol": -2.89}, "η_in_HSE06": 0.2}, {"nucleus": "²⁹Si", "count": 1, "place_Å": "1.35 -2.05 -1.37", "from_the_nearest_atom_with_the_most_spin_Å": 2.12, "neighbours": "3 O at 1.59 to 1.60 Å and 1 S at 2.12 Å", "spin_on_each_atom": {"HSE06": 0.007, "DD-PBE0": 0.007, "r²SCAN": 0.003, "PBEsol": 0.007}, "spin_in_its_sphere_in_HSE06": {"s": -0.003, "p": -0.005, "d": 0.001}, "isotropic_a_MHz": {"HSE06": 25.4, "DD-PBE0": 26.6, "r²SCAN": 26.8, "PBEsol": 22.6}, "axial_b_MHz": {"HSE06": 0.53, "DD-PBE0": 0.59, "r²SCAN": 0.64, "PBEsol": 0.43}, "principal_values_in_HSE06_MHz": [26.4, 25.1, 24.6], "axis_of_b_in_HSE06": "-0.44 0.70 0.56"}, {"nucleus": "¹⁷O", "count": 1, "place_Å": "-0.84 -0.07 -3.72", "from_the_nearest_atom_with_the_most_spin_Å": 3.11, "neighbours": "2 Si at 1.62 Å", "spin_on_each_atom": {"HSE06": 0.023, "DD-PBE0": 0.02, "r²SCAN": 0.026, "PBEsol": 0.03}, "spin_in_its_sphere_in_HSE06": {"s": 0.001, "p": 0.014}, "isotropic_a_MHz": {"HSE06": -10.6, "DD-PBE0": -10.6, "r²SCAN": -12.8, "PBEsol": -10.7}, "core's_part_of_a_in_HSE06_MHz": 2.25, "axial_b_MHz": {"HSE06": -3.14, "DD-PBE0": -2.72, "r²SCAN": -3.88, "PBEsol": -4.2}, "principal_values_in_HSE06_MHz": [-16.9, -7.46, -7.44], "axis_of_b_in_HSE06": "0.44 -0.20 0.88", "quadrupole_coupling_eQVzz/h_MHz": {"HSE06": -5.38, "DD-PBE0": -5.49, "r²SCAN": -5.12, "PBEsol": -5.04}, "η_in_HSE06": 0.26}, {"nucleus": "¹⁷O", "count": 1, "place_Å": "2.18 -1.24 -2.47", "from_the_nearest_atom_with_the_most_spin_Å": 3.02, "neighbours": "2 Si at 1.59 to 1.62 Å", "spin_on_each_atom": {"HSE06": 0.027, "DD-PBE0": 0.023, "r²SCAN": 0.032, "PBEsol": 0.036}, "spin_in_its_sphere_in_HSE06": {"s": 0.001, "p": 0.022}, "isotropic_a_MHz": {"HSE06": -2.8, "DD-PBE0": -3.71, "r²SCAN": -4.07, "PBEsol": -1.42}, "core's_part_of_a_in_HSE06_MHz": 3.75, "axial_b_MHz": {"HSE06": -4.76, "DD-PBE0": -4.14, "r²SCAN": -5.67, "PBEsol": -6.03}, "principal_values_in_HSE06_MHz": [-12.3, 1.99, 1.93], "axis_of_b_in_HSE06": "0.84 -0.44 -0.30", "quadrupole_coupling_eQVzz/h_MHz": {"HSE06": -5.33, "DD-PBE0": -5.46, "r²SCAN": -5.04, "PBEsol": -4.98}, "η_in_HSE06": 0.28}, {"nucleus": "¹⁷O", "count": 1, "place_Å": "-0.80 -3.59 1.09", "from_the_nearest_atom_with_the_most_spin_Å": 3.36, "neighbours": "2 Si at 1.61 to 1.62 Å", "spin_on_each_atom": {"HSE06": 0.012, "DD-PBE0": 0.011, "r²SCAN": 0.013, "PBEsol": 0.014}, "spin_in_its_sphere_in_HSE06": {"s": 0.001, "p": 0.006}, "isotropic_a_MHz": {"HSE06": -4.85, "DD-PBE0": -4.94, "r²SCAN": -5.93, "PBEsol": -4.52}, "core's_part_of_a_in_HSE06_MHz": 0.94, "axial_b_MHz": {"HSE06": -1.47, "DD-PBE0": -1.34, "r²SCAN": -1.74, "PBEsol": -1.75}, "principal_values_in_HSE06_MHz": [-7.79, -3.39, -3.36], "axis_of_b_in_HSE06": "0.32 0.82 -0.47", "quadrupole_coupling_eQVzz/h_MHz": {"HSE06": -5.33, "DD-PBE0": -5.42, "r²SCAN": -5.08, "PBEsol": -5.05}, "η_in_HSE06": 0.31}, {"nucleus": "¹⁷O", "count": 1, "place_Å": "-0.32 2.11 -0.17", "from_the_nearest_atom_with_the_most_spin_Å": 3.01, "neighbours": "1 Si at 1.59 Å and 1 Al at 1.69 Å", "spin_on_each_atom": {"HSE06": 0.017, "DD-PBE0": 0.013, "r²SCAN": 0.022, "PBEsol": 0.029}, "spin_in_its_sphere_in_HSE06": {"p": 0.014}, "isotropic_a_MHz": {"HSE06": -1.01, "DD-PBE0": -1.42, "r²SCAN": -1.81, "PBEsol": -0.24}, "core's_part_of_a_in_HSE06_MHz": 2.35, "axial_b_MHz": {"HSE06": -3.09, "DD-PBE0": -2.48, "r²SCAN": -4.05, "PBEsol": -4.77}, "principal_values_in_HSE06_MHz": [-7.18, 2.11, 2.04], "axis_of_b_in_HSE06": "-0.27 0.79 0.56", "quadrupole_coupling_eQVzz/h_MHz": {"HSE06": -3.87, "DD-PBE0": -3.97, "r²SCAN": -3.59, "PBEsol": -3.55}, "η_in_HSE06": 0.22}], "agreement_between_methods": {"about": "Each is against HSE06. The overlap is 1 − Σ|s − s′|/Σ(|s| + |s′|) over all atoms, and is 1 where their spins are the same. The counts and the mean are over the shells above that have a principal value of 5 MHz or more in HSE06, and the mean is of the changes' sizes, in the principal value whose axis lies nearest to that of HSE06's largest.", "DD-PBE0": {"overlap_of_the_atoms'_spins": 0.97, "shells_with_the_same_sign_of_a": "8 of 8", "same_strongest_shell": true, "mean_change_in_the_largest_principal_value_percent": 6}, "r²SCAN": {"overlap_of_the_atoms'_spins": 0.96, "shells_with_the_same_sign_of_a": "8 of 8", "same_strongest_shell": true, "mean_change_in_the_largest_principal_value_percent": 21}, "PBEsol": {"overlap_of_the_atoms'_spins": 0.9, "shells_with_the_same_sign_of_a": "8 of 8", "same_strongest_shell": true, "mean_change_in_the_largest_principal_value_percent": 15}}, "host_crystal": {"space_group": "P3_221", "primitive_cell_Å": ["4.9192 0.0000 0.0000", "-2.4596 4.2602 0.0000", "0.0000 0.0000 5.4160"], "supercell_matrix": [[-2, 1, 0], [-2, -3, 0], [2, 1, 2]], "nearest_image_Å": 13}, "run_times": ["a rough start in PBEsol or PBEsol+U, an HSE06 relaxation, and the couplings in HSE06 and then in the three other methods, in VASP (144 atoms): 5,249 s on 16 vCPUs (AMD EPYC)."]}